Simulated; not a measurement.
{"formula": "La3Cu4Ag2", "space_group": "C2/m", "property": "Bader charges", "method": {"name": "r²SCAN, with Bader's analysis of the density", "program": "our DFT code", "known_error": "In our tests on over 100 crystals, our DFT code's and VASP's mean charges of an element differed by 0.01 e in the median, and by about 0.3 e at most, in perchlorates, where our DFT code's match a calculation with all the electrons."}, "notes": ["Sites are numbered by element in the order of the structure's list, and are given only where an element's atoms differ by 0.05 e or more.", "A Bader charge is not an oxidation state: in a salt it's usually smaller, and in an alloy it also counts how the atoms share the space.", "Our own script averages the atoms' charges, and gives any maximum of the density on a bond between two like atoms of a non-metal or metalloid to those atoms.", "Electrons between the atoms, as in an electride, count as an atom's unless the density has a maximum there."], "values": {"mean_charges_e": {"La": 1.45, "Cu": -0.66, "Ag": -0.86}, "charges_of_unlike_sites_e": {"Cu1": -0.62, "Cu2": -0.69}, "mean_basin_volumes_Å3": {"La": 23.1, "Cu": 20.0, "Ag": 24.8}}, "structure": {"cell": {"a": 10.989, "b": 4.436, "c": 8.64, "beta": 109.17}, "sites": [["La", "2a", 0, 0, 0], ["La", "4i", 0.3398, 0, 0.326], ["Cu", "4i", 0.0577, 0, 0.4002], ["Cu", "4i", 0.272, 0, 0.9509], ["Ag", "4i", 0.3793, 0, 0.7179]], "relaxed_in": "r²SCAN", "starting_structure": "a calculated one from the Alexandria database"}, "ground_state": {"method": "r²SCAN", "program": "our DFT code", "energy_above_hull_meV_per_atom": 22, "magnetic_order": "none"}, "run_times": {"this_property": ["Our DFT code, r²SCAN single point with Bader charges (9 atoms, 480 k-points): 19 s on 16 vCPUs (AMD EPYC)."]}}